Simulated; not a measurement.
{"formula": "AgSbO3", "space_group": "Fd-3m", "property": "relaxed structure and ground state", "method": {"name": "RPBE", "program": "dft", "in_general": "The crystal is relaxed with density functional theory in a plane-wave PAW code, using RPBE, a GGA functional, with spin. DFT starts from a learned potential's guess (PET-MAD or PET-OMat) where that lies near the starting structure, and from the starting structure too where the guess goes far. A few collinear magnetic orders are tried wherever a moment survives, and the relaxation keeps the starting symmetry unless such an order lowers it. All this is at 0 K, for perfectly ordered crystals, without zero-point energy, spin–orbit coupling, a Hubbard U or long-range dispersion forces."}, "values": {"volume_Å3_per_atom": 14.64, "density_g_per_cm3": 6.3, "formation_energy_eV_per_atom": -0.825, "band_gap_eV": 0.0, "magnetic_order": "none"}, "structure": {"origin_choice": 2, "cell": {"a": 10.541}, "sites": [["Ag", "16c", 0, 0, 0], ["Sb", "16d", 0.5, 0.5, 0.5], ["O", "48f", 0.4255, 0.125, 0.125]], "relaxed_in": "RPBE", "starting_structure": "a measured one from the Crystallography Open Database", "before_relaxation": {"space_group": "Fd-3m", "origin_choice": 2, "cell": {"a": 10.244}, "sites": [["Ag", "16c", 0, 0, 0], ["Sb", "16d", 0.5, 0.5, 0.5], ["O", "48f", 0.426, 0.125, 0.125]]}}, "measured": ["Measured at 298 K: a = 10.244 Å (Laurita et al., Inorganic Chemistry, 2013; COD 4336321). The relaxed volume is 8.9% larger. In the measured cell, the relaxed fractional coordinates put every atom within 0.01 Å of its measured place."], "notes_on_the_results": {"notes": ["Relaxed AgSbO₃: space group Fd-3m, 20 atoms in the primitive cell, 14.64 Å³ per atom, 6.30 g/cm³", "Neighbours: Ag has 6 O at 2.63 Å. Sb has 6 O at 2.02 Å [SbO₆ octahedron, angles 85 to 95°]. O has 2 Sb at 2.02 Å (134° apart) and 2 Ag at 2.63 Å. The shortest Ag–Ag distance is 3.73 Å, Ag–Sb 3.73 Å and Sb–Sb 3.73 Å.", "Formation energy: −0.825 eV per atom, from fcc Ag (space group Fm-3m), rhombohedral Sb (space group R-3m) and O₂ molecules.", "Magnetism: no moments. No lower state came from starting with parallel or opposed spins.", "Band gap (RPBE): none, or under 0.05 eV, as the valence and conduction bands touch or nearly do. They are at most 0.04 eV apart, and the search goes no further. The density of states at the Fermi level, averaged over about 0.1 eV, is under 0.02 per eV per atom."]}, "run_times": {"this_calculation": ["RPBE single point, 7 runs: from 7 s (20 atoms, 4×4×4 k-mesh, light settings) to 43 s (40 atoms, 32 k-points, spin-polarised, light settings) on 4 vCPUs (AMD EPYC), summing to 2.4 min.", "RPBE relaxation, 2 runs (20 atoms): 19 s (4×4×4 k-mesh, 6 steps) and 19 s (5×5×5 k-mesh, 4 steps) on 4 vCPUs (AMD EPYC).", "RPBE relaxation (20 atoms, 7×7×7 k-mesh, 2 steps): 12 s on 16 vCPUs (Intel Xeon).", "RPBE single point with band energies, 2 runs (20 atoms, 6×6×6 k-mesh): 11 s (bands at 5 k-points) and 18 s (bands at 48 k-points) on 4 vCPUs (AMD EPYC).", "RPBE single point with band energies (20 atoms, 6×6×6 k-mesh, bands at 109 k-points): 8 s on 16 vCPUs (AMD EPYC).", "Together these used 20 vCPU-minutes."]}}